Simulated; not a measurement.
{"formula": "BiVO3F", "space_group": "P2_1/c", "property": "orbital make-up of the electronic states", "method": {"name": "r²SCAN+U (U = 1 eV on V), with Löwdin's projections of the states", "program": "our DFT code", "known_error": "In our tests on eleven compounds of Cr to Ni, VASP's U, which acts on other orbitals than our DFT code's, gave the d states 1 to 9 points more of the valence edge, in one made the lowest empty state another band's, and moved the d states' centre up by up to 0.4 eV and the anion's p down by up to 0.6 in the five where those were compared, while another choice of orbitals often changes a share by 10 to 60% of itself."}, "notes": ["Our DFT code projects the states on free atoms' orbitals, made orthogonal by Löwdin's method, and our own script averages over energy, so counts and shares are approximate.", "A shell's centre is the mean energy of the middle 80% of its filled states, over all its element's atoms, and its marks are the means around their 10% and 90% points. Its count includes its share of the bonds, so a formally empty shell has one too.", "What a shell has below the lowest energy that is counted, as in the 2s bands of N, O and F, is left out, so its count can be short.", "Energies are from the valence-band top, and states are counted down to −12 eV, or −17 for Bi 6s. A shell may have gaps between its marks, so its centre is a mean and needn't be a level. Weight in a distant band can pull a mark far out, and the centre too.", "The U lowers the filled states of the shell that it acts on and raises the empty ones, so these figures depend on its size.", "The shares of the highest filled and the lowest empty state are means over any states that are degenerate with them. Those within 0.3 eV can differ, since a flatter band nearby can outweigh that state.", "The rest of the states lies in shells that aren't named, such as most elements' outer s, or in no orbital, as between the atoms. Most metals' empty p shells aren't projected on, so their neighbours' counts and shares take in part of that weight.", "These states are calculated without spin–orbit coupling, which would split Bi 6p.", "The remaining notes are on the crystal's structure and ground state.", "r²SCAN+U can choose the wrong magnetic order, or give one to a crystal that really has none.", "A U can give moments to a compound with one d electron that really has none, as it does the metal SrVO₃, and VO₂, whose ions really pair."], "caution": "The crystal's structure or ground state is in some doubt; see the notes after the results.", "structure": {"cell": {"a": 5.285, "b": 4.962, "c": 13.217, "beta": 107.32}, "sites": [["Bi", "4e", 0.222, 0.2026, 0.1684], ["V", "4e", 0.3717, 0.2222, 0.428], ["O", "4e", 0.0779, 0.1234, 0.3506], ["O", "4e", 0.3987, 0.0766, 0.5673], ["O", "4e", 0.4611, 0.0987, 0.8079], ["F", "4e", 0.2634, 0.5581, 0.4855]], "relaxed_in": "r²SCAN+U (U = 1 eV on V)", "starting_structure": "a calculated one from the Open Quantum Materials Database"}, "values": {"filled_shells": {"Bi 6s": {"electrons_per_atom": 1.7, "centre_eV": -8.85, "lower_mark_eV": -10.9, "upper_mark_eV": -2.2}, "Bi 6p": {"electrons_per_atom": 1.2, "centre_eV": -4.6, "lower_mark_eV": -6.3, "upper_mark_eV": -2.1}, "V 3d": {"electrons_per_atom": 3.0, "centre_eV": -3.42, "lower_mark_eV": -6.1, "upper_mark_eV": -0.1}, "O 2p": {"electrons_per_atom": 4.9, "centre_eV": -3.66, "lower_mark_eV": -6.0, "upper_mark_eV": -2.0}, "F 2p": {"electrons_per_atom": 5.6, "centre_eV": -5.26, "lower_mark_eV": -6.4, "upper_mark_eV": -3.4}}, "shares_within_0.3_eV_of_the_valence_band_top_percent": {"V 3d": 73, "O 2p": 20, "F 2p": 3, "Bi 6p": 3, "the rest": 2}, "shares_within_0.3_eV_of_the_conduction_band_bottom_percent": {"V 3d": 71, "O 2p": 16, "Bi 6p": 8, "F 2p": 1, "the rest": 3}, "shares_of_the_highest_filled_state_percent": {"V 3d": 74, "O 2p": 21, "F 2p": 3, "the rest": 2}, "shares_of_the_lowest_empty_state_percent": {"V 3d": 74, "O 2p": 12, "Bi 6p": 10, "F 2p": 1, "the rest": 3}, "other_spins_edge_below_the_valence_band_top_eV": 1.37, "other_spins_edge_above_the_conduction_band_bottom_eV": 0.71, "top_and_bottom_have_opposite_spins": false}, "ground_state": {"method": "r²SCAN+U", "program": "our DFT code", "energy_above_hull_meV_per_atom": 3, "magnetic_order": "ferromagnetic", "kind_of_order_is_decided_in_this_method": false}, "notes_on_the_results": {"notes": ["The remaining notes are on the crystal's structure and ground state.", "The magnetic order is undecided, since the lowest states are too close to rank with confidence.", "The gap depends on the order: in r²SCAN+U and on the same k-points, another state, with opposed spins and no net moment, has a gap that is 0.13 eV wider.", "The electrons with a U may settle in several states, and this is the lowest that a search found in this cell."]}, "run_times": {"this_property": ["Our DFT code, r²SCAN+U single point with density of states (24 atoms, 75 k-points, 605-point k-mesh for the density of states, spin-polarised): 1.8 min on 16 vCPUs (AMD EPYC)."]}}